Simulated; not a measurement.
{"formula": "Ba2Pt6AlAs", "space_group": "R-3m", "property": "relaxed structure and formation energy", "method": {"name": "r²SCAN", "program": "our DFT code", "known_error": "On alloys and other crystals with few anions or none in our tests, it missed measured formation enthalpies by 0.05 eV per atom and volumes by 1.5% on average. Its competing phases and elements may have used any of our builds. Put on one zero, their energies agreed within 0.13 meV per atom in nine of ten, but about one magnetic run in fifty ended in another state."}, "notes": ["A learned potential took the relaxation's first steps, and DFT finished it. No distortion of lower symmetry was looked for, except any that an order of spins or orbitals brings, so the crystal may be unstable against one.", "The values with spin–orbit coupling rest on a further run, with no atom moved. All the others leave it out. In our tests on six compounds, our DFT code and VASP differed by 0.01 eV per atom on average in the coupling's effect on the formation energy.", "The hull is built from a list of measured and predicted phases of these elements, in the same method. Most of those were relaxed by a learned potential and then loosely by DFT, which in a few left the potential's cell as it was.", "In our tests the cohesive energies of 22 transition metals missed by 0.4 eV per atom on average, and a compound carries its elements' errors in proportion.", "The states at the Fermi level are averaged over about 0.1 eV.", "The formation energy is relative to bcc Ba, fcc Pt, fcc Al and black As (not its usual form).", "Our list of phases has no other structure of this formula, so none was compared."], "values": {"formation_energy_eV_per_atom": -0.833, "energy_above_hull_meV_per_atom": 72, "cohesive_energy_eV_per_atom": 5.3, "band_gap_eV": 0.0, "states_at_fermi_level_per_eV_per_atom": 0.32, "unenhanced_sommerfeld_coefficient_mJ_per_K2_per_mol_of_atoms": 0.77, "density_g_per_cm3": 11.76, "volume_Å3_per_atom": 21.85, "magnetic_order": "none", "formation_energy_with_spin_orbit_eV_per_atom": -0.785, "band_gap_with_spin_orbit_eV": 0.0, "states_at_fermi_level_with_spin_orbit_per_eV_per_atom": 0.42, "dimensions_of_bonding": 3, "is_polar": false, "nearest_neighbours_Å": {"Pt–As": 2.46, "Pt–Al": 2.52, "Ba–Pt": 3.29}, "neighbours": {"Ba": "12 Pt (3 at 3.29, 3 at 3.57 and 6 at 3.60 Å), 1 As at 3.53 Å, 3 Al at 3.94 Å and 3 Ba at 4.13 Å", "Pt": "1 As at 2.46 Å, 1 Al at 2.52 Å, 4 Pt (2 at 2.69 and 2 at 2.84 Å) and 4 Ba (1 at 3.29, 1 at 3.57 and 2 at 3.60 Å)", "Al": "6 Pt at 2.52 Å and 6 Ba at 3.94 Å [icosahedron]", "As": "6 Pt at 2.46 Å and 2 Ba at 3.53 Å [AsPt₆Ba₂ cube]"}, "lowest_mixture_of_other_formulas": [{"formula": "Pt2Al", "space_group": "Pmma", "share_of_atoms": 0.3, "formation_energy_eV_per_atom": -0.906, "structure_is_from": "the Materials Project"}, {"formula": "BaPt2", "space_group": "Fd-3m", "share_of_atoms": 0.24, "formation_energy_eV_per_atom": -0.863, "structure_is_from": "the Materials Project"}, {"formula": "BaPtAs", "space_group": "P2_13", "share_of_atoms": 0.24, "formation_energy_eV_per_atom": -1.157, "structure_is_from": "the Materials Project"}, {"formula": "Ba2Pt8As", "space_group": "Amm2", "share_of_atoms": 0.22, "formation_energy_eV_per_atom": -0.677, "structure_is_by_analogy": true}], "energy_above_that_mixture_meV_per_atom": 72}, "structure": {"cell": {"a": 6.703, "c": 16.847}, "sites": [["Ba", "6c", 0, 0, 0.2904], ["Pt", "18h", 0.1337, 0.8663, 0.1178], ["Al", "3a", 0, 0, 0], ["As", "3b", 0, 0, 0.5]], "relaxed_in": "r²SCAN", "before_relaxation": {"source": "a calculated one from the Alexandria database", "space_group": "R-3m", "cell": {"a": 6.772, "c": 16.912}, "sites": [["Ba", "6c", 0, 0, 0.2911], ["Pt", "18h", 0.1335, 0.8665, 0.1183], ["Al", "3a", 0, 0, 0], ["As", "3b", 0, 0, 0.5]]}}, "notes_on_the_results": {"notes": ["No lower state came from starting with parallel spins."]}, "run_times": {"relaxation_and_ground_state": ["The learned potential PET-MAD, first guess at the structure, which DFT may not use (10 atoms): 11 s on 4 vCPUs (AMD EPYC).", "Our DFT code, r²SCAN single point, 5 runs (10 atoms): from 13 s (50 k-points, spin-polarised) to 30 s (432 k-points) on 4 vCPUs (Intel Xeon), summing to 1.8 min.", "Our DFT code, r²SCAN relaxation (10 atoms, 6×6×6 k-mesh, 5 steps): 13 s on 16 vCPUs (Intel Xeon).", "Our DFT code, r²SCAN single point with band energies (10 atoms, 6×6×6 k-mesh, bands at 111 k-points): 31 s on 16 vCPUs (Intel Xeon).", "Our DFT code, r²SCAN single point with density of states (10 atoms, 108 k-points, 864-point k-mesh for the density of states): 13 s on 16 vCPUs (Intel Xeon).", "Our DFT code, r²SCAN+SOC single point with density of states (10 atoms, 108 k-points, 864-point k-mesh for the density of states): 41 s on 16 vCPUs (Intel Xeon).", "Together these used 34 vCPU-minutes."]}}